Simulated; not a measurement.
{"formula": "Sr4Sn3O10", "space_group": "I4/mmm", "property": "pair of antisites", "of": {"defect": "Sn and Sr on each other's sites", "charge": 0}, "method": {"name": "r²SCAN supercell, relaxed in a fixed cell", "program": "dft", "known_error": "It wasn't checked against measurement; in our tests larger cells changed it by up to 0.52 eV, and may change it by more where the two atoms aren't neighbours or leave their sites."}, "notes": ["Only the neutral defect was calculated, though in a crystal with a gap a charged one may cost less.", "An element's sites are numbered in the order in which the structure lists them.", "The values leave out spin–orbit coupling.", "The remaining notes are on the crystal's structure and ground state.", "The gap in r²SCAN is typically 20 to 30% too narrow, by our tests."], "values": {"energy_to_exchange_two_nearby_atoms_eV": null}, "structure": {"cell": {"a": 4.063, "c": 28.78}, "sites": [["Sr", "4e", 0, 0, 0.2963], ["Sr", "4e", 0, 0, 0.4304], ["Sn", "2a", 0, 0, 0], ["Sn", "4e", 0, 0, 0.1416], ["O", "4c", 0, 0.5, 0], ["O", "4e", 0, 0, 0.0706], ["O", "4e", 0, 0, 0.2126], ["O", "8g", 0, 0.5, 0.14]], "relaxed_in": "r²SCAN", "starting_structure": "a calculated one from the Open Quantum Materials Database"}, "ground_state": {"method": "r²SCAN", "program": "dft", "energy_above_hull_meV_per_atom": 20, "magnetic_order": "none"}, "notes_on_the_results": {"notes": ["Its energy isn't settled. The crystal itself has a lower form, into which the defect lets it relax. With both atoms back on their own sites, the supercell of 136 atoms relaxes to 19 meV per atom under the crystal, or 2.64 eV in all. There O has moved furthest, by 0.38 Å, and to within 0.1 Å the space group is P2_1/c. In a supercell of 136 atoms that repeats every 11.5 Å, the calculation gave 4.17 eV for the exchange of Sn1–Sr1 (6.53 Å). The swap is set against the supercell relaxed without it, which lies 2.64 eV under the undistorted crystal. A lone swap's energy in this crystal may be very different, so nothing here counts as a value. A learned potential (PET-OMat) finds the crystal itself ready to distort, as DFT does, so DFT started from the undistorted crystal. Other minima weren't looked for, and one may be lower."]}, "run_times": {"this_property": ["The learned potential PET-OMat, relaxations of a supercell with an antisite pair (136 atoms, 4 defect positions): 2.3 min on 16 vCPUs (AMD EPYC).", "r²SCAN relaxation in a fixed cell, 5 runs (136 atoms, 4 k-points): from 76 s (6 steps) to 2.5 min (16 steps) on 16 vCPUs (AMD EPYC), summing to 10 min.", "r²SCAN single point, 10 runs (136 atoms): from 65 s (4 k-points, spin-polarised) to 86 s (12 k-points) on 16 vCPUs (AMD EPYC), summing to 13 min.", "r²SCAN single point, 2 runs (17 atoms): 12 s (96 k-points) and 12 s (32 k-points) on 4 vCPUs (AMD EPYC).", "Together these used 6.7 vCPU-hours.", "Its runs, timed or not, include those on the perfect crystal."]}}